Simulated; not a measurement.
{"material": "amorphous SiO₂/largely crystalline HfO₂ with an oxide layer of 75% Ge and 25% Be", "family": "dipole layers between amorphous silica and largely crystalline hafnia", "design": {"dopant": "Ge", "codopant": "Be", "share": 25}, "added_cations_1e14_per_cm2": {"Be": 1.81, "Ge": 5.44}, "method": "Learned potentials made this structure. NEP89 quenched the two films, and PET-MAD relaxed them, and then, with every mass set to 25 u, melted the middle of the stack at 5000 K, held it at 3200 K for 4.5 ps, cooled it to 1400 K in 9 ps and then to 100 K, and relaxed it. r²SCAN at 500 eV (PAW, Γ point, dipole correction) then relaxed it for up to 12 steps, towards 0.12 eV/Å. Atoms tagged 0 stayed where the potentials put them, and those tagged 2 moved as one body. The undoped stacks' and crystalline oxides' values were calculated beforehand in the DFT code, with the same PAW files. A threshold shift is the vacuum step of a blank, which is the same stack with a layer of HfO₂, less this stack's.", "check_against_measurements": "This method missed its check: for six elements, differences between mean shifts were 0.32 V off, where 0.25 was allowed and predicting no change gives 0.44. That supports a large change's direction, and not its size. The other quantities are unchecked. No measured shift was compared for Be. No measured shift was compared for Ge.", "limits": "There is no silicon channel, gate metal or fixed charge, and the layer was put at the interface by hand. The potentials have no explicit long-range electrostatics. PET-MAD's energies favour large dipoles more than r²SCAN's do, so it probably exaggerates differences between layers. The slab's free faces can set its gap. The melt's height is fixed by an assumed volume for each oxide, which the added thickness mostly repeats.", "note": "This is one small glass. Its step scatters from glass to glass by 0.6 to 1.2 V, depending on the layer, so only the mean of many is a prediction. A state's shares are as the DFT code divides it among the atoms, and another division would give other shares.", "zero_of_the_shifts": "The blank only adds HfO₂ to HfO₂, which should shift nothing, yet its vacuum step lies 0.26 ± 0.05 V from that of the stack with no layer, for an unknown cause. So the zero of these shifts is unsure by about that much, and those from the blank were mostly more negative than the measured ones. This layer's mean shift is negative from the blank and positive from the stack with no layer, so the calculation doesn't show which way it moves a threshold.", "threshold_shift_of_all_cells_V": {"mean": -0.013, "standard_error": 0.083, "cells": 125, "mean_from_the_stack_with_no_layer": 0.26}, "r2SCAN": {"vacuum_step_hafnia_less_silica_eV": -1.01, "slab_gap_eV": 3.397, "highest_filled_state_shares": {"O": 0.96, "Si": 0.0, "Hf": 0.04, "Ge": 0.0, "Be": 0.0}, "lowest_empty_state_shares": {"O": 0.57, "Si": 0.02, "Hf": 0.08, "Ge": 0.32, "Be": 0.01}, "threshold_shift_V": 0.042, "largest_force_left_eV_per_angstrom": 0.111, "dopants": {"Be": {"effective_coordination_number": 2.84, "oxygen_bond_angstrom": 1.541, "share_of_its_oxygens_on_Si": 0.17, "share_of_its_oxygens_on_Hf": 0.67}, "Ge": {"effective_coordination_number": 4.02, "oxygen_bond_angstrom": 1.767, "share_of_its_oxygens_on_Si": 0.35, "share_of_its_oxygens_on_Hf": 0.4}}, "Si_O_Si_bridges": 43, "oxygens_on_one_Si": 10, "O_O_bonds": 0}, "structure_from_the_learned_potentials": {"cell_angstrom": [10.5, 10.5, 29.0], "elements": "O O O Si O O Si O O Si Si Si O O Si Si O Si O Si O Si Si Si O O Si O Si O O O Si Si O O Si O O Si O O Si O O O O O O O O O O Si O Si Si O O Si O O O O O O O O Si O O O O Hf Hf O O O O O O O O Hf Hf O O Hf O O O Hf O O O O Hf Hf O O O O Hf O Hf O O O Hf O Hf Hf O O O O O Hf Hf Hf O O O Hf Hf O O Hf O Hf O O O Hf O Hf O O O O Hf O Hf O O O O O Ge O O O Ge O O O Ge O O Ge O Ge Ge Be O Be", "tags": "0110111100111100010000100000110111010111101111010000110011100111100010102121122122212112121111111122221112222122121112211221221112222211211222111111111111111111111111", "positions_angstrom": [[9.99, 1.163, 5.448], [5.649, 2.097, 10.594], [4.29, 8.595, 12.942], [6.334, 0.602, 7.238], [0.204, 8.589, 9.368], [7.712, 6.583, 11.869], [8.142, 5.008, 11.989], [9.361, 0.638, 9.896], [8.33, 4.993, 7.941], [7.31, 4.896, 9.205], [0.126, 1.509, 9.318], [4.483, 8.77, 9.916], [7.129, 0.253, 11.229], [2.348, 9.996, 14.221], [10.016, 8.405, 7.829], [2.273, 7.023, 7.058], [2.165, 5.665, 6.16], [7.137, 7.514, 10.654], [5.89, 4.426, 8.524], [10.462, 2.546, 6.237], [2.137, 4.033, 8.23], [7.879, 7.685, 6.015], [3.258, 4.646, 12.014], [8.198, 4.75, 6.324], [9.816, 9.944, 7.328], [5.176, 10.099, 6.686], [4.969, 8.501, 6.908], [7.59, 0.715, 6.22], [5.093, 2.161, 12.143], [7.094, 6.481, 9.443], [8.616, 7.689, 7.452], [4.006, 0.95, 12.368], [0.471, 4.114, 11.206], [8.618, 10.173, 10.987], [2.608, 6.528, 8.583], [7.664, 4.215, 10.624], [9.007, 10.452, 6.003], [1.957, 3.729, 15.013], [3.408, 4.923, 10.427], [6.157, 0.628, 10.013], [5.979, 2.183, 16.108], [3.49, 7.952, 6.464], [4.253, 7.164, 13.706], [8.247, 8.673, 10.44], [0.286, 2.718, 10.414], [6.196, 2.066, 13.327], [8.546, 9.016, 5.251], [9.707, 4.622, 12.071], [6.987, 0.029, 8.603], [0.841, 7.789, 7.108], [8.214, 6.169, 5.481], [1.482, 3.083, 5.877], [1.209, 9.626, 11.78], [6.349, 1.332, 14.77], [6.249, 7.796, 6.17], [5.566, 3.624, 7.126], [2.247, 5.187, 9.346], [5.609, 8.046, 10.885], [1.377, 0.448, 9.437], [2.477, 4.132, 6.645], [10.492, 2.224, 7.82], [4.35, 3.558, 12.417], [4.755, 10.357, 9.945], [2.86, 8.709, 10.076], [3.58, 6.011, 12.81], [5.664, 2.043, 7.438], [4.088, 3.887, 6.497], [4.992, 8.235, 8.497], [1.394, 9.455, 10.149], [6.736, 4.058, 6.077], [0.816, 5.266, 10.106], [9.41, 3.754, 5.894], [3.545, 0.375, 21.735], [9.172, 0.356, 19.625], [2.132, 5.632, 22.22], [2.175, 5.391, 20.202], [10.489, 10.453, 17.903], [8.753, 2.133, 23.699], [8.755, 9.129, 23.701], [2.46, 2.457, 19.936], [1.017, 0.382, 21.934], [6.268, 3.884, 21.935], [0.695, 9.133, 23.746], [6.416, 5.369, 18.274], [10.049, 0.382, 23.327], [4.608, 5.876, 18.743], [7.487, 7.142, 18.369], [2.133, 9.132, 22.22], [5.574, 0.052, 18.231], [8.754, 5.634, 23.702], [7.921, 0.982, 14.993], [9.32, 0.289, 16.19], [7.708, 2.066, 20.025], [5.38, 7.948, 17.067], [7.412, 5.197, 19.98], [5.307, 0.036, 14.703], [9.03, 7.463, 19.667], [6.308, 1.831, 18.046], [8.796, 7.376, 21.742], [3.503, 9.13, 23.693], [8.797, 0.377, 21.744], [0.694, 2.133, 23.748], [1.269, 8.909, 18.399], [7.728, 9.239, 19.8], [0.94, 5.715, 18.659], [6.269, 0.384, 21.934], [3.544, 3.879, 21.737], [1.016, 3.882, 21.932], [4.796, 7.382, 23.322], [9.972, 5.586, 20.021], [7.385, 9.133, 22.227], [2.131, 2.133, 22.219], [10.289, 9.088, 20.016], [5.942, 2.132, 23.748], [4.138, 5.082, 16.201], [7.794, 3.518, 17.8], [10.292, 2.144, 19.386], [4.796, 0.381, 23.32], [10.049, 3.881, 23.326], [1.622, 1.555, 18.341], [5.353, 3.448, 18.812], [1.018, 7.381, 21.934], [6.27, 7.384, 21.936], [3.592, 4.085, 19.648], [4.796, 3.882, 23.321], [5.943, 5.632, 23.749], [8.292, 9.002, 16.321], [6.843, 9.075, 17.82], [3.257, 7.447, 14.979], [7.383, 2.133, 22.226], [3.502, 2.13, 23.69], [3.503, 5.633, 23.691], [0.696, 5.631, 23.746], [10.049, 7.381, 23.326], [10.025, 4.519, 17.683], [8.975, 3.735, 19.639], [3.546, 7.378, 21.735], [2.293, 10.414, 19.116], [2.362, 7.18, 18.508], [8.794, 3.88, 21.744], [7.384, 5.633, 22.228], [5.943, 9.134, 23.748], [3.731, 7.002, 17.036], [10.331, 7.349, 18.095], [3.151, 2.11, 17.047], [9.549, 3.679, 14.992], [9.286, 10.198, 12.44], [8.064, 0.616, 17.832], [8.809, 4.215, 16.469], [7.442, 5.335, 16.125], [5.717, 6.775, 14.277], [7.446, 4.675, 13.417], [0.386, 10.298, 13.209], [2.288, 8.821, 16.689], [8.657, 7.126, 14.398], [0.492, 1.562, 13.548], [3.059, 3.73, 16.402], [10.239, 9.496, 14.747], [0.354, 1.758, 16.362], [3.992, 10.201, 13.565], [2.26, 4.323, 17.915], [7.297, 6.092, 14.457], [0.557, 2.686, 14.893], [2.439, 8.802, 15.223], [1.74, 4.078, 12.235], [9.006, 8.404, 15.056]]}, "structure_after_r2SCAN": {"cell_angstrom": [10.5, 10.5, 29.0], "elements": "O O O Si O O Si O O Si Si Si O O Si Si O Si O Si O Si Si Si O O Si O Si O O O Si Si O O Si O O Si O O Si O O O O O O O O O O Si O Si Si O O Si O O O O O O O O Si O O O O Hf Hf O O O O O O O O Hf Hf O O Hf O O O Hf O O O O Hf Hf O O O O Hf O Hf O O O Hf O Hf Hf O O O O O Hf Hf Hf O O O Hf Hf O O Hf O Hf O O O Hf O Hf O O O O Hf O Hf O O O O O Ge O O O Ge O O O Ge O O Ge O Ge Ge Be O Be", "tags": "0110111100111100010000100000110111010111101111010000110011100111100010102121122122212112121111111122221112222122121112211221221112222211211222111111111111111111111111", "positions_angstrom": [[9.99, 1.163, 5.448], [5.631, 2.027, 10.66], [4.249, 8.503, 12.931], [6.334, 0.602, 7.238], [0.194, 8.582, 9.368], [7.756, 6.552, 11.84], [8.148, 4.968, 11.961], [9.373, 0.614, 9.899], [8.33, 4.993, 7.941], [7.31, 4.896, 9.205], [0.133, 1.495, 9.318], [4.485, 8.728, 9.928], [7.167, 0.216, 11.235], [2.206, 9.79, 14.215], [10.016, 8.405, 7.829], [2.273, 7.023, 7.058], [2.165, 5.665, 6.16], [7.127, 7.477, 10.644], [5.89, 4.426, 8.524], [10.462, 2.546, 6.237], [2.137, 4.033, 8.23], [7.879, 7.685, 6.015], [3.262, 4.572, 11.983], [8.198, 4.75, 6.324], [9.816, 9.944, 7.328], [5.176, 10.099, 6.686], [4.969, 8.501, 6.908], [7.59, 0.715, 6.22], [5.02, 2.053, 12.189], [7.05, 6.462, 9.43], [8.616, 7.689, 7.452], [3.887, 0.868, 12.395], [0.472, 4.095, 11.207], [8.626, 10.094, 10.938], [2.608, 6.528, 8.583], [7.703, 4.185, 10.586], [9.007, 10.452, 6.003], [1.674, 3.476, 15.032], [3.417, 4.862, 10.4], [6.17, 0.586, 10.041], [5.863, 1.932, 16.197], [3.49, 7.952, 6.464], [4.244, 7.067, 13.685], [8.201, 8.638, 10.328], [0.283, 2.708, 10.403], [6.066, 1.916, 13.418], [8.546, 9.016, 5.251], [9.71, 4.581, 12.09], [6.987, 0.029, 8.603], [0.841, 7.789, 7.108], [8.214, 6.169, 5.481], [1.482, 3.083, 5.877], [1.235, 9.545, 11.772], [6.189, 1.125, 14.831], [6.249, 7.796, 6.17], [5.566, 3.624, 7.126], [2.248, 5.182, 9.346], [5.593, 7.982, 10.899], [1.383, 0.432, 9.446], [2.477, 4.132, 6.645], [10.492, 2.224, 7.82], [4.32, 3.472, 12.429], [4.776, 10.307, 9.992], [2.864, 8.688, 10.057], [3.606, 5.94, 12.747], [5.664, 2.043, 7.438], [4.088, 3.887, 6.497], [4.992, 8.235, 8.497], [1.398, 9.428, 10.145], [6.736, 4.058, 6.077], [0.825, 5.262, 10.123], [9.41, 3.754, 5.894], [3.354, -0.048, 21.709], [8.993, -0.063, 19.61], [1.941, 5.208, 22.194], [2.004, 5.009, 20.173], [10.29, 10.085, 17.885], [8.562, 1.71, 23.673], [8.564, 8.706, 23.674], [2.28, 2.051, 19.885], [0.826, -0.041, 21.908], [6.077, 3.46, 21.909], [0.504, 8.709, 23.72], [6.236, 4.99, 18.265], [9.858, -0.042, 23.3], [4.412, 5.484, 18.64], [7.27, 6.767, 18.307], [1.942, 8.708, 22.194], [5.398, -0.301, 18.256], [8.563, 5.21, 23.676], [7.739, 0.68, 15.001], [9.124, -0.056, 16.176], [7.508, 1.666, 19.999], [5.147, 7.65, 17.058], [7.262, 4.881, 19.978], [5.096, -0.115, 14.753], [8.804, 7.02, 19.636], [6.154, 1.463, 18.134], [8.606, 6.953, 21.716], [3.312, 8.706, 23.667], [8.606, -0.046, 21.717], [0.504, 1.709, 23.721], [1.042, 8.513, 18.359], [7.535, 8.831, 19.76], [0.765, 5.328, 18.633], [6.078, -0.039, 21.908], [3.353, 3.456, 21.71], [0.825, 3.458, 21.906], [4.606, 6.958, 23.295], [9.816, 5.162, 20.007], [7.194, 8.71, 22.201], [1.94, 1.71, 22.193], [10.078, 8.666, 19.985], [5.752, 1.709, 23.722], [3.871, 4.764, 16.099], [7.617, 3.197, 17.827], [10.102, 1.744, 19.388], [4.605, -0.042, 23.294], [9.858, 3.458, 23.3], [1.436, 1.16, 18.291], [5.193, 3.086, 18.877], [0.827, 6.958, 21.907], [6.079, 6.96, 21.91], [3.398, 3.69, 19.631], [4.606, 3.458, 23.294], [5.752, 5.208, 23.722], [8.132, 8.647, 16.285], [6.649, 8.72, 17.791], [3.215, 7.287, 14.932], [7.192, 1.71, 22.2], [3.311, 1.707, 23.664], [3.313, 5.21, 23.665], [0.505, 5.207, 23.72], [9.858, 6.958, 23.299], [9.872, 4.128, 17.632], [8.823, 3.34, 19.634], [3.355, 6.954, 21.709], [2.105, 10.012, 19.039], [2.167, 6.801, 18.449], [8.603, 3.457, 21.717], [7.193, 5.209, 22.202], [5.752, 8.711, 23.721], [3.532, 6.656, 16.975], [10.112, 6.935, 18.086], [2.932, 1.742, 16.95], [9.29, 3.331, 14.965], [9.279, 9.931, 12.38], [7.878, 0.241, 17.825], [8.606, 3.864, 16.466], [7.244, 4.983, 16.096], [5.693, 6.658, 14.286], [7.338, 4.543, 13.297], [0.331, 10.061, 13.219], [1.947, 8.44, 16.602], [8.649, 6.752, 14.465], [0.365, 1.323, 13.531], [2.841, 3.386, 16.36], [10.098, 9.216, 14.712], [0.125, 1.435, 16.355], [3.846, 10.08, 13.555], [2.076, 3.922, 17.902], [7.208, 5.836, 14.477], [0.321, 2.392, 14.902], [2.306, 8.56, 15.181], [1.744, 4.033, 12.22], [8.939, 8.078, 15.061]]}, "run_times": ["melt and quench of 2 cells with the learned potential PET-MAD, 64 runs (166 atoms): 2,776 to 7,722 s each on 4 vCPUs (AMD EPYC, Intel Xeon).", "r²SCAN relaxation, 128 runs (166 atoms): 108 to 814 s each on 16 vCPUs (AMD EPYC, Intel Xeon).", "HSE06 single point, 4 runs (166 atoms): 473 to 689 s each on 16 vCPUs (AMD EPYC)."]}